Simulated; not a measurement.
{"formula": "Ba2Pd3ZnGa4", "space_group": "P-4m2", "property": "plasma frequency and Fermi velocity", "method": {"name": "r²SCAN", "program": "The DFT code and BoltzTraP2 26.3.1", "known_error": "In our tests on 28 metals, its plasma frequencies missed the measured ones by 13% in the median and were mostly too high, most of all in the magnets Fe and FeSn, at 1.7 and 2.6 times the measured."}, "notes": ["BoltzTraP2 interpolated the bands from 654 irreducible k-points. The sums over the Fermi surface are at 300 K, without spin–orbit coupling. The plasma frequency is Drude's, unscreened. All electrons are taken to have one mean free path λ, which isn't calculated. Correlations that make electrons heavier are left out."], "values": {"plasma_frequency_eV": 4.22, "rms_fermi_velocity_1e5_m_per_s": 5.3, "resistivity_times_mean_free_path_1e-16_ohm_m2": 15.3, "lowest_plasma_frequency_eV": 2.95, "highest_plasma_frequency_eV": 4.73, "resistivity_times_mean_free_path_along_best_axis_1e-16_ohm_m2": 12.0, "resistivity_times_mean_free_path_along_worst_axis_1e-16_ohm_m2": 34.0}, "structure": {"cell": {"a": 4.515, "c": 10.532}, "sites": [["Ba", "2g", 0, 0.5, 0.2481], ["Pd", "1a", 0, 0, 0], ["Pd", "2g", 0, 0.5, 0.6223], ["Zn", "1b", 0.5, 0.5, 0], ["Ga", "1c", 0.5, 0.5, 0.5], ["Ga", "1d", 0, 0, 0.5], ["Ga", "2g", 0, 0.5, 0.8792]], "relaxed_in": "r²SCAN", "starting_structure": "a calculated one from the Alexandria database"}, "ground_state": {"method": "r²SCAN", "program": "dft", "energy_above_hull_meV_per_atom": 56, "magnetic_order": "none"}, "notes_on_the_results": {"notes": ["The plasma frequency is 4.73 eV in the ab plane and 2.95 along c, with a root mean square of 4.22. On their own k-mesh, these sums have 0.52 states per eV and atom at the Fermi level.", "The resistivity times λ is 12.0 × 10⁻¹⁶ Ω m² in the ab plane and 34.0 along c, with a harmonic mean of 15.3."]}, "run_times": {"this_property": ["r²SCAN single point with band energies (10 atoms, 216 k-points, bands at 50 k-points): 33 s on 4 vCPUs (AMD EPYC).", "r²SCAN single point with band energies, 6 runs (10 atoms, 216 k-points): from 18 s (bands at 105 k-points) to 40 s (bands at 320 k-points) on 16 vCPUs (AMD EPYC), summing to 3.2 min.", "BoltzTraP2, band interpolation and Boltzmann transport, 4 runs (10 atoms, 8 bands): from 4 s (50 irreducible k-points) to 7 s (654 irreducible k-points) on 4 vCPUs (AMD EPYC), summing to 22 s.", "Together these used 55 vCPU-minutes."]}}